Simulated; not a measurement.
{"film": "amorphous InGaZnO₄ (cooled at 3 K/ps)", "defect": "an oxygen vacancy", "method": "Plane-wave PAW DFT in VASP 6.6.1, with the potentials In_d, Ga_d_GW, Zn, O and H, at 450 eV, in a periodic amorphous cell of about 72 metal atoms, made self-consistent at the one k-point (¼, ¼, ¼). Each run begins with a rough one in PBEsol, which in a charged cell gives a BRMIX warning, as it starts from neutral atoms. Every run is a single point at a structure that r²SCAN relaxed in our DFT code, in a cell that a learned potential had quenched. A defect's structure is a minimum from a search about one site. It needn't be the lowest there, nor its charge the stable one. The cell has one defect for about 100 O, and a uniform background cancels any charge. Its O are matched to the perfect film's by the least movement, which also names any vacant site, and a distance from the defect is from the nearest of that site and its H. r²SCAN and LAK are meta-GGAs, and HSE06 is a screened hybrid. A shift is a core electron's binding energy, as XPS sees it, less its element's mean in the perfect cell. An initial-state shift has no hole, and is that of the depth of r²SCAN's 1s level, for the metals too. A shift with the hole comes from the cost in total energy of taking an electron from one atom's O 1s, In 3d, Ga 2p or Zn 2p shell and out of the cell, while the valence electrons relax, without spin, and the atoms and the other core electrons are held. That cost less the 1s level's depth is set against its mean over eight O, or two atoms of that metal, drawn at random from the perfect cell, and the difference is added to the initial-state shift. A defect's cell is aligned with the perfect one on the levels of the half of the atoms that lie furthest from the defect. The atoms described are any hydroxyl's O, the nearest metal to any H on metal and, where electrons are trapped, the nearby metal or pair of metals whose spheres gain most s electrons in r²SCAN. Beside an H, those must also match the metals that hold the electrons in our DFT code. If that leaves no O or no metal, the most changed one is added, which is that within 4 Å whose 1s level the defect moves most, up or down. In, Ga and Zn count as bonded to O within 2.65, 2.35 and 2.5 Å, and to H within 2.45, 2.2 and 2.25, and H to O within 1.3.", "film's_making": "The film is modelled by 8 cubic, periodic and stoichiometric cells of 168 atoms, with no surface and no hydrogen of their own. A learned potential cooled each from a melt, at 3 K/ps from 1,900 to 700 K, at no pressure. r²SCAN relaxed the cells to zero pressure, though a cube keeps a shear stress of about 1 GPa, and aged them: it put a vacancy (neutral, and +2) or a proton at each O, or a hydride beside each metal atom, relaxed, undid that and relaxed again, and kept any form that was over 0.04 eV lower with no O–O or metal–metal bond. A wider search can still find lower ones. A sputtered or ALD film isn't made so, and its structure may differ.", "known_errors": "An initial-state shift can have the wrong sign beside a defect: in our first 450 or so defects, r²SCAN's hole added 0.4 to 1.0 eV at a hydroxyl, and took 0.3 to 1.0 eV from a metal with trapped electrons, 0.2 ± 0.1 from a hydride's metal and 0.1 ± 0.2 from an O beside a vacancy. Beside a charged defect that was alone, with no free carriers, the shifts would be roughly 0.2 eV higher for each positive charge and lower for each negative one, which can be 100% of them, and that isn't added. The few drawn atoms leave the zero of the shifts with a hole unsure by about 0.04 eV, or 8% of a shift of 0.5 eV. In five defects' cells, a cutoff of 600 eV or four k-points moved r²SCAN's shifts by at most 0.01 eV, or 2% of their mean size. Between gases, such shifts were within about 5% of those of PySCF with all electrons, though each metal had only two or three gases. No larger cell was tried, and no second code has repeated a film.", "lab_check": "Against hydroxyls' measured O 1s shifts in eight crystalline hydroxides and oxyhydroxides, r²SCAN's were 14% (0.16 eV) off on average, mostly too small, which passes our bar of 25%. LAK's and HSE06's were 12% off. In amorphous InGaZnO₄, ZnGa₂O₄ and ZnAl₂O₄, seven separations of O 1s from a metal's line, less the same in that metal's own oxide, were 92% (0.23 eV) off in r²SCAN, which misses that bar, though the sources themselves scatter by 0.1 to 0.3 eV. The shifts of metal–metal bonds in GaSe and InSe had the right sign and were 33% too small, but are too few for a test. No shift at a vacancy or a hydride was checked.", "series": "XPS shifts: oxygen vacancies in amorphous InGaZnO₄ (cooled at 3 K/ps)", "cell": {"name": "cell 7, site 114", "atoms_with_no_defect": "In24 Ga24 Zn24 O96", "side_Å": 12.9, "film's_density_g/cm³": 5.88}, "charge": "+2", "metals_about_the_vacant_site_in_the_perfect_film": "In3Zn", "atoms_within_4_Å_of_the_defect_or_described_below,_by_their_numbers_in_this_cell,_xyz_in_Å": "the vacant site: 0.00 0.00 0.00; In 4: 1.92 -0.44 -1.05; O 153: 0.43 0.54 -2.19; In 19: -0.59 0.78 2.12; O 101: -1.69 1.63 0.58; O 135: 1.23 -2.15 0.21; In 16: -1.07 1.92 -1.43; Zn 51: -0.68 -2.53 0.54; O 126: -1.33 -1.34 2.02; O 82: 2.45 1.53 -0.26; O 132: 1.28 -0.24 2.73; O 154: 0.91 2.26 1.86; Ga 36: 2.42 1.10 1.63; O 115: -3.07 -0.64 -0.49; O 130: 3.20 -0.59 1.02; Ga 43: 2.11 -1.88 1.92; O 124: -1.60 -3.07 -1.03; Zn 57: -3.23 -1.15 1.34; O 163: 1.90 -2.18 -2.30; O 119: 0.02 3.68 -1.35", "atoms": [{"line": "O 1s of atom 101", "is": "the most changed O within 4 Å", "neighbours_(and_how_many_O_each_metal_has)": "Ga at 1.91 Å (5 O), In at 2.07 Å (5 O), In at 2.12 Å (5 O)", "from_the_defect_Å": 2.42, "in_the_perfect_film": "Ga at 1.83 Å (5 O), In at 2.10 Å (6 O), In at 2.15 Å (5 O)", "moved_from_there_Å": 0.25, "initial-state_shift_in_r²SCAN_eV": 0.21, "of_which_the_change_from_the_perfect_film_eV": 0.82, "shift_with_the_hole_eV": {"r²SCAN": 0.09, "LAK": 0.12, "HSE06": 0.11}}, {"line": "In 3d of atom 19", "is": "the most changed metal within 4 Å", "neighbours": "O at 2.02, 2.07, 2.12, 2.22 and 2.25 Å; nearest metal Ga at 3.07 Å", "from_the_defect_Å": 2.33, "in_the_perfect_film": "O at 2.07, 2.10, 2.14, 2.17, 2.27 and 2.30 Å; nearest metal Ga at 3.03 Å", "moved_from_there_Å": 0.16, "initial-state_shift_in_r²SCAN_eV": 0.3, "of_which_the_change_from_the_perfect_film_eV": 0.8, "shift_with_the_hole_eV": {"r²SCAN": 0.23, "LAK": 0.25, "HSE06": 0.3}}], "other_atoms_within_4_Å": {"columns": "the atom (and its neighbours), its distance from the defect in Å, its initial-state shift in r²SCAN, and the change in that from the perfect film, in eV", "rows": ["In 4 (6 O, was 7 O) 2.24 0.31 0.58", "O 153 (In2Ga) 2.29 0.30 0.76", "O 135 (InGa2Zn) 2.49 0.81 0.76", "In 16 (5 O) 2.62 0.42 0.45", "Zn 51 (4 O) 2.68 0.50 0.48", "O 126 (InGaZn2) 2.77 1.01 0.57", "O 82 (In2GaZn) 2.90 0.01 0.35", "O 132 (InGa3) 3.02 0.73 0.44", "O 154 (InGa2) 3.06 -0.12 0.29", "Ga 36 (5 O) 3.11 0.19 0.18", "O 115 (InGaZn) 3.18 -0.14 0.01", "O 130 (InGa2Zn) 3.41 -0.05 0.20", "Ga 43 (5 O) 3.42 0.26 0.27", "O 124 (GaZn2) 3.61 -0.23 0.07", "Zn 57 (4 O) 3.68 0.30 0.12", "O 163 (InGa3) 3.70 -0.04 0.21", "O 119 (InZn3) 3.92 0.22 0.28"]}, "initial-state_shifts_in_r²SCAN_of_the_cell's_95_O": {"mean_change_from_the_perfect_film_of_the_12_within_4_Å_eV": 0.4, "greatest_eV": {"here": 1.01, "at_the_same_sites_in_the_perfect_film": 0.86}, "number_over_+0.8_eV": {"here": 3, "at_the_same_sites_in_the_perfect_film": 2}}, "rough_addition_to_the_shifts_beside_the_defect_if_it_were_alone,_with_no_background_or_free_carriers,_as_a_point_charge_in_the_film's_calculated_static_permittivity_eV": 0.41, "mean_seconds_for_one_hole_on_16_vCPUs,_with_the_last_two_starting_from_r²SCAN's_orbitals": {"the start in PBEsol": 291, "r²SCAN": 528, "LAK": 535, "HSE06": 3256}, "run_times": ["r²SCAN ground state, with core levels and field gradients, in VASP, 2 runs (167 to 168 atoms): 874 to 1,044 s each on 16 vCPUs (AMD EPYC, Intel Xeon).", "single points with a core hole in r²SCAN, then LAK, then HSE06, in VASP, 2 runs (167 atoms): 4,492 to 4,732 s each on 16 vCPUs (AMD EPYC, Intel Xeon).", "LAK ground state, with core levels and field gradients, in VASP (167 atoms): 857 s on 16 vCPUs (Intel Xeon).", "HSE06 ground state, with core levels and field gradients, in VASP (167 atoms): 2,721 s on 16 vCPUs (Intel Xeon)."]}